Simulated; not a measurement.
{"formula": "Y3Al5O12", "space_group": "Ia-3d", "property": "a dopant's or impurity's charge states, levels and formation energy", "of": {"defect": "Bi on Y's site"}, "series": ["Guests on Y's site in Y3Al5O12 (Ia-3d)", "Bi on Y's site in different crystals"], "results": {"r²SCAN": {"method": {"name": "r²SCAN supercell at one k-point, searched from several starting structures in PBEsol, corrected for its size, and set against HSE06's band edges, with the energies of the states that are stable or nearly so from a larger supercell of 160 atoms", "program": "VASP 6.6.1 for the supercells and the alignment of the band edges, and our DFT code for the host's permittivities, gap in HSE06 and competing phases, with our own scripts for the search, the relaxations and the size correction", "known_error": "As it's run here, against 16 measured levels of s and p elements on a site (12 in Si or Ge), this method was 0.09 eV off on average, or 7% of the gap (34% at worst), where guessing mid-gap is 31% off. That passed our mark. It gave no value for 2 more. The tests of the method as it's run here weren't blind: the calculation, and our rules for which values count, were refined after results on those cases had been seen, though nothing was fitted to them. Formation energies were checked only for 8 interstitial 3d metals in Si, and were 0.43 eV (16%) from measured ones on average, and mostly too low.", "formation_energies": "They are VASP's, all raised by 0.10 eV, which is our DFT code's difference from it on single points at a charge of 0, each with its own elements. That is because VASP's PAW files here are lighter. At a charge of +2 the shifted energy still lies about 0.11 eV above our DFT code's."}, "values": {"host_band_gap_in_HSE06_eV": 6.25, "stable_charges": [2, 1, 0], "further_charges_may_be_stable": true, "transition_levels": [{"charges": "+2/+1", "above_valence_band_eV": 1.15, "below_conduction_band_eV": 5.1}, {"charges": "+1/0", "above_valence_band_eV": 1.59, "below_conduction_band_eV": 4.66}], "formation_energy_with_fermi_level_at_valence_band_top_eV": {"+2": -2.29, "+1": -1.14, "0": 0.46}, "formation_energy_with_fermi_level_in_mid_gap_eV": 0.46, "growth_for_these_energies": {"favours_the_defect": "most", "chemical_potentials_from_elements_at_0_K_eV": {"Bi": 0.0, "Y": -6.69}, "in_equilibrium_with": ["solid Bi₂O₃ from the Materials Project", "solid Bi₂Al₄O₉ from the Materials Project"]}, "unpaired_electrons": {"+2": 0, "+1": 1, "0": 0}, "capture_of_a_carrier": {"charge_before": 1, "captures": "electron", "zero_phonon_line_eV": 4.66, "relaxation_energy_eV": 0.83, "mean_phonon_energy_meV": 75, "huang_rhys_factor": 11.1, "classical_barrier_to_nonradiative_capture_eV": 4.38, "emission_peak_if_radiative_eV": 3.82, "emission_width_at_300_K_eV": 0.62}}, "bader_charges": {"method": "Bader's partition of r²SCAN's density in our DFT code, on VASP's structures and spins, in units of e. They are usually much smaller than formal charges.", "by_the_cell's_charge": {"+2": {"guest": 2.52, "atom_that_it_replaces": 2.25, "nearest_neighbours": [{"element": "O", "count": 8, "mean_charge": -1.49, "in_the_perfect_crystal": -1.64}]}, "+1": {"guest": 2.22, "atom_that_it_replaces": 2.25, "nearest_neighbours": [{"element": "O", "count": 8, "mean_charge": -1.55, "in_the_perfect_crystal": -1.64}]}, "0": {"guest": 2.0, "atom_that_it_replaces": 2.25, "nearest_neighbours": [{"element": "O", "count": 8, "mean_charge": -1.61, "in_the_perfect_crystal": -1.64}]}}}, "second_code": {"method": "Our DFT code repeated the stable states in r²SCAN as single points on VASP's structures and spins, with its own PAW files and its own energies of the elements. It then searched each for a lower electronic state, with the spin free and the atoms held. The structures, the band edges, any change in a larger supercell and any hydrogen-like estimate are taken from the first calculation, so those aren't checked.", "levels_above_valence_band": {"(+2/+1)": {"VASP_eV": 1.15, "dft_eV": 1.23, "difference_as_percent_of_the_gap": 1.2}, "(+1/0)": {"VASP_eV": 1.59, "dft_eV": 1.63, "difference_as_percent_of_the_gap": 0.5}}, "formation_energy_from_the_elements_in_mid_gap": {"VASP_eV": 7.05, "dft_eV": 7.15, "difference_as_percent": 1.4}, "search_by_charge": {"+2": "It found no state more than 0.05 eV lower.", "+1": "It found no state more than 0.05 eV lower.", "0": "It found no state more than 0.05 eV lower."}}, "g0w0": {"method": "Our DFT code ran G₀W₀ from r²SCAN, without spin–orbit coupling, on the host's own cell, with a k-mesh of 2×2×2, and on the defect's closed shells, with the supercell's 80 sites and one k-point. A closed shell's quasiparticle gives the level with the atoms held, and our own code corrects that for the cell's size, taking its charge as a point. VASP's energy of the relaxation that follows is added where an electron leaves, and subtracted where one arrives. A level that takes several electrons at once is the mean of its steps. These levels weren't converged in the cell's size or checked against measurements, and a d or f level can depend strongly on the functional from which G₀W₀ starts.", "host's_gap_eV": 7.38, "levels": {"(+2/+1)": {"r²SCAN's_level_as_percent_of_HSE06's_gap": 18, "G₀W₀'s_level_above_its_valence_band_eV": 1.45, "as_percent_of_its_gap": 20, "steps": [{"from_charge": 2, "to_charge": 1, "G₀W₀'s_level_with_the_atoms_held_eV": 2.39, "r²SCAN's_relaxation_energy_eV": 0.95, "change_in_a_larger_supercell_eV": 0.01}]}, "(+1/0)": {"r²SCAN's_level_as_percent_of_HSE06's_gap": 26, "G₀W₀'s_level_above_its_valence_band_eV": 1.77, "as_percent_of_its_gap": 24, "steps": [{"from_charge": 0, "to_charge": 1, "G₀W₀'s_level_with_the_atoms_held_eV": 1.12, "r²SCAN's_relaxation_energy_eV": 0.65}]}}}}, "HSE06": {"method": {"name": "HSE06 supercell at one k-point, with the atoms relaxed from where r²SCAN left them after a search in PBEsol, and corrected for its size, with r²SCAN's changes of energy in a larger supercell of 160 atoms", "program": "Our DFT code, after the semilocal runs in VASP 6.6.1, with our own scripts for the search, the relaxations and the size correction", "known_error": "As it's run here, against 18 measured levels of s and p elements on a site (13 in Si or Ge), this method was 0.08 eV off on average, or 9% of the gap (36% at worst), and mostly too high, where guessing mid-gap is 32% off. That passed our mark. The tests of the method as it's run here weren't blind: the calculation, and our rules for which values count, were refined after results on those cases had been seen, though nothing was fitted to them."}, "values": {"host_band_gap_eV": 6.28, "stable_charges": [2, 1, 0], "further_charges_may_be_stable": true, "transition_levels": [{"charges": "+2/+1", "above_valence_band_eV": 1.1, "below_conduction_band_eV": 5.18}, {"charges": "+1/0", "above_valence_band_eV": 1.41, "below_conduction_band_eV": 4.88}], "capture_of_a_carrier": {"charge_before": 1, "captures": "electron", "zero_phonon_line_eV": 4.88, "relaxation_energy_eV": 0.93, "mean_phonon_energy_meV": 76, "huang_rhys_factor": 12.3, "classical_barrier_to_nonradiative_capture_eV": 4.17, "emission_peak_if_radiative_eV": 3.95, "emission_width_at_300_K_eV": 0.66}}}, "DD-RSH-CAM": {"method": {"name": "DD-RSH-CAM supercell at one k-point, with the atoms relaxed from where r²SCAN left them after a search in PBEsol, and corrected for its size, with r²SCAN's changes of energy in a larger supercell of 160 atoms", "program": "Our DFT code, after the semilocal runs in VASP 6.6.1, with our own scripts for the search, the relaxations and the size correction", "known_error": "As it's run here, against 16 measured levels of s and p elements on a site (13 in Si or Ge), this method was 0.10 eV off on average, or 10% of the gap (42% at worst), and mostly too high, where guessing mid-gap is 31% off. That passed our mark. It gave no value for 2 more. The tests of the method as it's run here weren't blind: the calculation, and our rules for which values count, were refined after results on those cases had been seen, though nothing was fitted to them."}, "values": {"host_band_gap_eV": 8.08, "stable_charges": [2, 1, 0], "further_charges_may_be_stable": true, "transition_levels": [{"charges": "+2/+1", "above_valence_band_eV": 2.27, "below_conduction_band_eV": 5.81}, {"charges": "+1/0", "above_valence_band_eV": 2.48, "below_conduction_band_eV": 5.6}], "capture_of_a_carrier": {"charge_before": 1, "captures": "electron", "zero_phonon_line_eV": 5.6, "relaxation_energy_eV": 1.09, "mean_phonon_energy_meV": 77, "huang_rhys_factor": 14.1, "classical_barrier_to_nonradiative_capture_eV": 4.69, "emission_peak_if_radiative_eV": 4.51, "emission_width_at_300_K_eV": 0.72}}}}, "agreement": "The functionals r²SCAN, HSE06 and DD-RSH-CAM agree that this defect can turn positive (a donor level), and that it is stable at a charge of +2, +1 and 0. A level counts here however deep it is, and needn't dope the crystal. Further charges may be stable in each. Of the levels that can be compared, (+2/+1) differs most: r²SCAN, HSE06 and DD-RSH-CAM put it 18%, 18% and 28% of the way up their gaps, and differ by 10% of the gap. These results aren't independent: the hybrids start from r²SCAN's structures and spins, or from each other's, and try no other charge, and r²SCAN takes HSE06's band edges.", "formation_energy_from_the_elements_in_mid_gap": {"about": "The guest comes from its element at 0 K, and any atom that it replaces returns to its own, so no compound limits their chemical potentials. The Fermi level is in the middle of HSE06's gap, and each method has its own lowest charge there. The elements have r²SCAN's structures and magnetic orders in each method, but for weak moments and moves worth under 0.05 eV, and any change that r²SCAN found in a larger supercell is added in each. Unless it's noted otherwise, the r²SCAN and rev-vdW-DF2 values are VASP's, shifted by our DFT code's difference from it on single points in r²SCAN. The HSE06 value comes from the same code and supercells as its levels, with no dispersion forces. The rev-vdW-DF2 value comes from single points in VASP on r²SCAN's structures and spins, at each charge within 0.5 eV of the lowest in r²SCAN. HSE06's and rev-vdW-DF2's formation energies haven't been checked against measurements. HSE06's value rests on elemental Y, and a hybrid is poorly suited to a metal with partly filled d bands.", "r²SCAN": {"program": "VASP, shifted towards our DFT code", "charge": 0, "energy_eV": 7.15}, "HSE06": {"program": "our DFT code", "charge": 0, "energy_eV": 7.25, "by_charge_with_fermi_level_at_valence_band_top_eV": {"+2": 4.75, "+1": 5.85, "0": 7.25}}, "rev-vdW-DF2": {"program": "VASP, shifted towards our DFT code", "charge": 0, "energy_eV": 6.7}, "agreement": {"on_the_sign": "they agree", "spread_eV": 0.55, "spread_as_percent_of_the_mean_size": 8}}, "explaining_quantities": {"about": "These are for the first supercell, and the charges that came out stable, except those whose energy is only an estimate. Each functional relaxes from the last one's structure, and stops once it's predicted to gain under 8 meV more (16 in r²SCAN, after its first step), so distances may be a few hundredths of an Å off its own minimum, or still the last one's. One k-point can split bonds that should be equal, by as much as 6% for a soft centre in a narrow gap, and so a splitting of that size doesn't show a real distortion. A guest's move off its site may be false too. Orbitals are Kohn–Sham ones at the supercell's one k-point, which misses the band edges, and count from that functional's own valence-band top with no correction for the cell's charge, so they aren't transition levels. The nearest atoms needn't all be bonded.", "host_band_edges_on_r²SCAN's_structure_with_the_mean_potentials_aligned": {"r²SCAN": {"valence_band_top_eV": 0.0, "conduction_band_bottom_eV": 5.12}, "HSE06": {"valence_band_top_eV": -0.83, "conduction_band_bottom_eV": 5.42}}, "host_static_permittivity_in_r²SCAN_principal_values": [11.2, 11.2, 11.2], "r²SCAN": {"moments_and_shares": "within VASP's atomic spheres", "nearest_atoms_of_the_replaced_atom_Å": {"O": [2.31, 2.31, 2.31, 2.31, 2.44, 2.44, 2.44, 2.44]}, "by_charge": {"+2": {"nearest_atoms_Å": {"O": [2.21, 2.21, 2.21, 2.22, 2.37, 2.37, 2.37, 2.37]}, "guest_off_its_site_Å": 0.01, "largest_move_of_a_host_atom_Å": 0.1, "the_cell's_moment_μB": 0, "highest_filled_orbital": {"eV": -0.18, "percent_on_the_guest": 0}, "lowest_empty_orbital": {"eV": 1.04, "percent_on_the_guest": 28}}, "+1": {"nearest_atoms_Å": {"O": [2.3, 2.3, 2.3, 2.3, 2.44, 2.44, 2.44, 2.44]}, "guest_off_its_site_Å": 0.0, "largest_move_of_a_host_atom_Å": 0.04, "the_cell's_moment_μB": 1, "moment_on_the_guest_μB": 0.15, "highest_filled_orbital": {"eV": 0.65, "percent_on_the_guest": 24}, "lowest_empty_orbital": {"eV": 1.08, "percent_on_the_guest": 25}}, "0": {"nearest_atoms_Å": {"O": [2.37, 2.37, 2.38, 2.38, 2.49, 2.49, 2.49, 2.49]}, "guest_off_its_site_Å": 0.01, "largest_move_of_a_host_atom_Å": 0.07, "the_cell's_moment_μB": 0, "highest_filled_orbital": {"eV": 0.88, "percent_on_the_guest": 22}, "lowest_empty_orbital": {"eV": 5.4, "percent_on_the_guest": 1}}}}, "HSE06": {"moments_and_shares": "Hirshfeld's and Voronoi's, in our DFT code", "nearest_atoms_of_the_replaced_atom_Å": {"O": [2.3, 2.3, 2.31, 2.31, 2.44, 2.44, 2.44, 2.44]}, "by_charge": {"+2": {"nearest_atoms_Å": {"O": [2.19, 2.19, 2.19, 2.19, 2.36, 2.36, 2.37, 2.36]}, "guest_off_its_site_Å": 0.0, "largest_move_of_a_host_atom_Å": 0.12, "the_cell's_moment_μB": 0, "highest_filled_orbital": {"eV": -0.19, "percent_on_the_guest": 0}, "lowest_empty_orbital": {"eV": 2.21, "percent_on_the_guest": 25}}, "+1": {"nearest_atoms_Å": {"O": [2.28, 2.28, 2.28, 2.28, 2.44, 2.44, 2.44, 2.44]}, "guest_off_its_site_Å": 0.0, "largest_move_of_a_host_atom_Å": 0.04, "the_cell's_moment_μB": 1, "moment_on_the_guest_μB": 0.19, "highest_filled_orbital": {"eV": 0.98, "percent_on_the_guest": 21}, "lowest_empty_orbital": {"eV": 2.12, "percent_on_the_guest": 23}}, "0": {"nearest_atoms_Å": {"O": [2.38, 2.38, 2.38, 2.38, 2.5, 2.5, 2.5, 2.5]}, "guest_off_its_site_Å": 0.0, "largest_move_of_a_host_atom_Å": 0.08, "the_cell's_moment_μB": 0, "highest_filled_orbital": {"eV": 1.06, "percent_on_the_guest": 19}, "lowest_empty_orbital": {"eV": 6.56, "percent_on_the_guest": 2}}}}, "DD-RSH-CAM": {"moments_and_shares": "Hirshfeld's and Voronoi's, in our DFT code", "nearest_atoms_of_the_replaced_atom_Å": {"O": [2.3, 2.3, 2.3, 2.3, 2.46, 2.46, 2.46, 2.46]}, "by_charge": {"+2": {"nearest_atoms_Å": {"O": [2.15, 2.15, 2.15, 2.15, 2.36, 2.36, 2.37, 2.37]}, "guest_off_its_site_Å": 0.0, "largest_move_of_a_host_atom_Å": 0.15, "the_cell's_moment_μB": 0, "highest_filled_orbital": {"eV": -0.17, "percent_on_the_guest": 0}, "lowest_empty_orbital": {"eV": 4.23, "percent_on_the_guest": 28}}, "+1": {"nearest_atoms_Å": {"O": [2.25, 2.25, 2.26, 2.26, 2.45, 2.45, 2.45, 2.45]}, "guest_off_its_site_Å": 0.0, "largest_move_of_a_host_atom_Å": 0.04, "the_cell's_moment_μB": 1, "moment_on_the_guest_μB": 0.2, "highest_filled_orbital": {"eV": 1.37, "percent_on_the_guest": 25}, "lowest_empty_orbital": {"eV": 3.96, "percent_on_the_guest": 26}}, "0": {"nearest_atoms_Å": {"O": [2.37, 2.37, 2.37, 2.37, 2.51, 2.51, 2.51, 2.51]}, "guest_off_its_site_Å": 0.0, "largest_move_of_a_host_atom_Å": 0.07, "the_cell's_moment_μB": 0, "highest_filled_orbital": {"eV": 1.43, "percent_on_the_guest": 22}, "lowest_empty_orbital": {"eV": 8.37, "percent_on_the_guest": 2}}}}}, "structure": {"host": {"relaxed_in": "r²SCAN", "relaxed_by": "our DFT code", "cell": {"a": 12.01}, "sites": [["Y", "24c", 0.125, 0, 0.25], ["Al", "16a", 0, 0, 0], ["Al", "24d", 0.375, 0, 0.25], ["O", "96h", 0.0307, 0.0504, 0.649]], "starting_structure": "a measured one from the Crystallography Open Database"}, "defect_in_r²SCAN": {"supercell_vectors_Å": [[6.005, 6.005, -6.005], [6.005, 6.005, 6.005], [6.005, -6.005, -6.005]], "the_16_nearest_atoms_from_the_guest_by_charge_Å": {"+2": [["O", 1.78, 1.16, -0.58], ["O", -1.79, 0.58, -1.16], ["O", 1.78, -1.17, 0.59], ["O", -1.79, -0.59, 1.17], ["O", 0.29, -0.38, -2.32], ["O", -0.3, 2.32, 0.38], ["O", 0.29, 0.37, 2.32], ["O", -0.3, -2.32, -0.37], ["Al", 3.01, 0.0, 0.0], ["Al", -3.02, 0.0, 0.01], ["Al", 1.5, 3.03, 0.01], ["Al", -1.51, -0.01, -3.03], ["Al", 1.5, -3.04, 0.0], ["Al", -1.51, 0.0, 3.04], ["Al", 1.51, -1.51, -2.98], ["Al", 1.51, 1.51, 2.99]], "+1": [["O", 1.86, -1.21, 0.61], ["O", 1.86, 1.21, -0.61], ["O", -1.86, -0.61, 1.21], ["O", -1.86, 0.61, -1.21], ["O", 0.28, -0.37, -2.39], ["O", 0.28, 0.37, 2.39], ["O", -0.28, -2.39, -0.37], ["O", -0.28, 2.4, 0.37], ["Al", 3.02, 0.0, 0.0], ["Al", -3.02, 0.0, 0.0], ["Al", 1.51, -3.03, 0.0], ["Al", -1.51, 0.0, 3.03], ["Al", 1.51, 3.03, 0.0], ["Al", -1.51, 0.0, -3.03], ["Al", 1.51, 1.51, 3.0], ["Al", 1.51, -1.51, -3.0]], "0": [["O", 1.92, 1.24, -0.62], ["O", 1.92, -1.24, 0.62], ["O", -1.93, -0.62, 1.24], ["O", -1.93, 0.62, -1.24], ["O", 0.27, -0.37, -2.44], ["O", -0.28, -2.45, -0.37], ["O", 0.27, 0.37, 2.45], ["O", -0.28, 2.45, 0.37], ["Al", 3.01, 0.0, 0.0], ["Al", -3.02, 0.0, 0.0], ["Al", 1.5, 3.02, 0.0], ["Al", 1.51, -3.02, 0.01], ["Al", -1.52, 0.0, -3.02], ["Al", -1.52, 0.0, 3.02], ["Y", 1.49, -1.5, 3.01], ["Y", 1.5, 1.5, -3.01]]}}}, "notes": {"on all the methods": ["Charges from +2 to 0 were calculated, in a supercell of 80 atoms whose images lie 10.4 Å apart. There, at one mean-value k-point, away from Γ, VASP relaxed 23 defect structures with PBEsol, and then, with r²SCAN, the best at each charge that the defect held. A relaxation stops, often at its first step in the second functional, once it is predicted to gain under 4 meV more in the first or 8 meV in the second (16 after its first step), and that gain is counted. One that runs out of steps may have up to 50 meV left. The size correction (after Kumagai and Oba) uses a static permittivity of 11.2. Of the structures in PBEsol, 12 began from random distortions, at charges of +2, +1 and 0. Where PBEsol left other forms near the best there, the lowest few were relaxed in r²SCAN too. That stage found no clearly lower state that is counted.", "Spin–orbit coupling is left out, and could move a level in the 6p shell of Bi by half an eV or more, though hardly one in its 6s shell. No run was made at a negative charge, since the search stops where PBEsol shows no level of the defect's own for more electrons, so such a state isn't ruled out.", "Only the nearest neighbours are listed, so longer bonds may be left out.", "Every value leaves out spin–orbit coupling, which in r²SCAN hardly changes the host's gap.", "The host was relaxed with its symmetry kept. On a coarser k-mesh that both codes took, VASP's gap with the supercell's PAW files differs from our DFT code's in HSE06 by +0.012 eV (+0.2%).", "DD-RSH-CAM's share of exact exchange comes from the electronic permittivity in r²SCAN, and wasn't made self-consistent. Fitted to the screening in the random-phase approximation on r²SCAN's bands, its inverse range is 1.45 Å⁻¹.", "The search can still miss a lower structure. In 91 settled defects of a random sample, twelve further random starting structures at each charge that they held lowered the least energy at some Fermi level by over 0.1 eV in 11, in r²SCAN's first supercell. The median of those falls was 0.4 eV (17% of the gap), and the largest 1.9 eV. Counting unstable charges too, 27 of 424 states fell by over 0.1 eV. This record's values include no such further random structures.", "To scale any error here, 0.1 eV is 1.6% of this crystal's gap in HSE06. The tests and other runs of ours that the methods' notes cite mostly used earlier builds of the programs."], "on r²SCAN": ["Aligned by the mean electrostatic potential, HSE06's valence-band top lies 0.83 eV below r²SCAN's, and its conduction-band bottom 0.31 eV above r²SCAN's, whose gap is 5.12 eV with the supercell's settings. Unless it is said below, a deep level stays put while those edges move, so its depth changes by that edge's shift.", "With r²SCAN, VASP also relaxed the states that are stable or nearly so in a larger supercell, of 160 atoms whose images lie 12.0 Å apart, and corrected them likewise. That changed their energies by −0.02 eV at +2, −0.01 eV at +1 and −0.01 eV at 0. The results include those changes, while the structures and the relaxation that follows a capture are the first cell's. Any other charge takes the change of the nearest one that was repeated. Counting from the valence-band top, the first cell alone gave (+2/+1) at 1.15 eV; (+1/0) at 1.59 eV.", "At a charge of +2, it has 8 O at 2.21 to 2.37 Å, where Y had 8 O at 2.31 to 2.44 Å. At a charge of +1, with one unpaired electron and 66% of the atoms' spin on one Bi and four O, it has 8 O at 2.30 to 2.44 Å, where Y had 8 O at 2.31 to 2.44 Å. At a charge of 0, it has 8 O at 2.37 to 2.49 Å, where Y had 8 O at 2.31 to 2.44 Å.", "At a charge of +1 the defect can capture an electron from the conduction-band bottom, which frees 4.66 eV. The atoms then move, by 1.0 amu^½ Å in mass-weighted distance, and give 0.83 eV to phonons, so the emission peaks at 3.82 eV. Of that relaxation, 0.40 eV is the correction for the cell's size, mostly for the ions' polarisation beyond it. The motion and its forces are only those within the cell. By the forces that set off that motion, the phonons' mean energy is 75 meV, and so the Huang–Rhys factor is 11. That makes the band 0.59 eV wide at half its height in the cold, and 0.62 eV at 300 K. The two states' parabolas cross 4.4 eV up, which is the classical barrier to capture without light. Any error in HSE06's gap passes into these energies. Stiff modes rule the phonons' mean energy, so the Huang–Rhys factor is a lower bound. The electron is taken from its band's edge, though by this method it first traps itself in this crystal, by perhaps 0.25 eV, which would lower the zero-phonon line by as much. In our tests of an earlier version of this method in GaN, emission peaks were 0.15 to 0.9 eV too low, or 4 to 26% of its gap.", "O₂ is taken as no richer than at 1000 K and 1 bar, and all else is at 0 K. With the Fermi level less than 1.14 eV above the valence-band top its energy is below zero, so it would form until it had pushed the Fermi level back.", "HSE06 often makes so wide a gap too narrow, by a few tenths of an eV or, in the widest, by over 2 eV, so levels may lie further from one edge or both than is given, and one just inside the true gap may be missed. The edges' error also passes into the formation energies of charged states, and of those with a shallow or localised carrier.", "The chemical potentials rest on energies at 0 K in r²SCAN, by our DFT code, of the elements, the host and any competing phases, each relaxed within its symmetry and searched for lower magnetic states in small cells. Those phases were picked from lists of known and predicted crystals by earlier calculations and learned potentials' estimates, so one may have been missed. Unmeasured cells that seem to be only the host with a little of the guest weren't counted.", "The formation energy depends only on the difference between the two chemical potentials, and other pairs may give the same."], "on HSE06": ["Our DFT code then relaxed the perfect cell and three of the defect's structures in HSE06, on the same lattice. The perfect cell's atoms moved by up to 0.01 Å, which gained 0.02 eV, and the defect's structures were given the same moves beforehand. The valence-band top and the gap of 6.28 eV are HSE06's by our DFT code for the crystal's own cell, whose atoms were relaxed likewise, but on a k-mesh and with its symmetry kept. That widened the gap by 0.03 eV.", "At each structure's end our DFT code searched for a lower electronic state, with the net spin free. The atoms were held in that search, so it can miss a state that is lower only once they have moved. For the states that count it found none more than 0.03 eV lower.", "With r²SCAN, VASP also relaxed the states that are stable or nearly so in a larger supercell, of 160 atoms whose images lie 12.0 Å apart, and corrected them likewise. That changed their energies by −0.02 eV at +2, −0.01 eV at +1 and −0.01 eV at 0. HSE06 wasn't run in that cell, and its energies at those charges are given the same changes. Any other charge takes the change of the nearest one that was repeated.", "As the Fermi level rises through the gap, the defect's charge goes from +2 to +1, then 0. (+2/+1) lies 1.10 eV above the valence-band top and 5.18 eV below the conduction-band bottom. (+1/0) lies 1.41 eV above the valence-band top and 4.88 eV below the conduction-band bottom. No negative state was found to be stable in the gap.", "Counting from the valence-band top, the study from r²SCAN's energies, in HSE06's gap of 6.25 eV on r²SCAN's structure, has (+2/+1) at 1.15 eV; (+1/0) at 1.59 eV.", "At a charge of +2, it has 8 O at 2.19 to 2.37 Å, where Y had 8 O at 2.30 to 2.44 Å. At a charge of +1, with one unpaired electron and 69% of the atoms' spin on one Bi and four O, it has 8 O at 2.28 to 2.44 Å, where Y had 8 O at 2.30 to 2.44 Å. At a charge of 0, it has 8 O at 2.38 to 2.50 Å, where Y had 8 O at 2.30 to 2.44 Å.", "The defect's own relaxation in HSE06 gained 0.02 eV at +2, 0.01 eV at +1 and 0.01 eV at 0.", "At a charge of +1 the defect can capture an electron from the conduction-band bottom, which frees 4.88 eV. The atoms then move, by 1.2 amu^½ Å in mass-weighted distance, and give 0.93 eV to phonons, so the emission peaks at 3.95 eV. Of that relaxation, 0.41 eV is the correction for the cell's size, mostly for the ions' polarisation beyond it. The motion and its forces are only those within the cell. By the forces that set off that motion, the phonons' mean energy is 76 meV, and so the Huang–Rhys factor is 12. That makes the band 0.63 eV wide at half its height in the cold, and 0.66 eV at 300 K. The two states' parabolas cross 4.2 eV up, which is the classical barrier to capture without light. Any error in HSE06's gap passes into these energies. Stiff modes rule the phonons' mean energy, so the Huang–Rhys factor is a lower bound. This hybrid's light, as it's calculated here, wasn't checked against measurement.", "HSE06 often makes so wide a gap too narrow, by a few tenths of an eV or, in the widest, by over 2 eV, so levels may lie further from one edge or both than is given, and one just inside the true gap may be missed."], "on DD-RSH-CAM": ["Our DFT code then relaxed the perfect cell and three of the defect's structures in DD-RSH-CAM, on the same lattice. The perfect cell's atoms moved by up to 0.02 Å, which gained 0.08 eV, and the defect's structures were given the same moves beforehand. The valence-band top and the gap of 8.08 eV are DD-RSH-CAM's by our DFT code for the crystal's own cell, whose atoms were relaxed likewise, but on a k-mesh and with its symmetry kept. That widened the gap by 0.01 eV. DD-RSH-CAM's share of exact exchange falls from 100% at short range to 29% at long range, which is the inverse of the crystal's electronic permittivity, and is half way between at 0.3 Å.", "At each structure's end our DFT code searched for a lower electronic state, with the net spin free. The atoms were held in that search, so it can miss a state that is lower only once they have moved. For the states that count it found none more than 0.03 eV lower.", "With r²SCAN, VASP also relaxed the states that are stable or nearly so in a larger supercell, of 160 atoms whose images lie 12.0 Å apart, and corrected them likewise. That changed their energies by −0.02 eV at +2, −0.01 eV at +1 and −0.01 eV at 0. DD-RSH-CAM wasn't run in that cell, and its energies at those charges are given the same changes. Any other charge takes the change of the nearest one that was repeated.", "As the Fermi level rises through the gap, the defect's charge goes from +2 to +1, then 0. (+2/+1) lies 2.27 eV above the valence-band top and 5.81 eV below the conduction-band bottom. (+1/0) lies 2.48 eV above the valence-band top and 5.60 eV below the conduction-band bottom. No negative state was found to be stable in the gap.", "Counting from the valence-band top, the study from r²SCAN's energies, in HSE06's gap of 6.3 eV, has (+2/+1) at 1.15 eV; (+1/0) at 1.59 eV. That puts (+2/+1) 5.10 eV and (+1/0) 4.66 eV below HSE06's conduction-band bottom.", "At a charge of +2, it has 8 O at 2.15 to 2.37 Å, where Y had 8 O at 2.30 to 2.46 Å. At a charge of +1, with one unpaired electron and 75% of the atoms' spin on one Bi and four O, it has 8 O at 2.25 to 2.45 Å, where Y had 8 O at 2.30 to 2.46 Å. At a charge of 0, it has 8 O at 2.37 to 2.51 Å, where Y had 8 O at 2.30 to 2.46 Å.", "The defect's own relaxation in DD-RSH-CAM gained 0.11 eV at +2, 0.03 eV at +1 and 0.01 eV at 0.", "At a charge of +1 the defect can capture an electron from the conduction-band bottom, which frees 5.60 eV. The atoms then move, by 1.3 amu^½ Å in mass-weighted distance, and give 1.09 eV to phonons, so the emission peaks at 4.51 eV. Of that relaxation, 0.42 eV is the correction for the cell's size, mostly for the ions' polarisation beyond it. The motion and its forces are only those within the cell. By the forces that set off that motion, the phonons' mean energy is 77 meV, and so the Huang–Rhys factor is 14. That makes the band 0.68 eV wide at half its height in the cold, and 0.72 eV at 300 K. The two states' parabolas cross 4.7 eV up, which is the classical barrier to capture without light. Any error in DD-RSH-CAM's gap passes into these energies. Stiff modes rule the phonons' mean energy, so the Huang–Rhys factor is a lower bound. This hybrid's light, as it's calculated here, wasn't checked against measurement.", "The charge +1 is stable by only 0.10 eV, which is within this method's error, so it may not be stable at all. In our tests on oxides of Zn, Cd or main-group metals, DD-RSH-CAM's gap was usually wider than the measured one, in nine of them by 0.7 eV on average. So this gap may be too wide, and levels may lie nearer one edge or both than is given."]}, "run_times": ["HSE06 single point, with a search for lower states, in our DFT code, 2 runs (80 atoms): 110 to 205 s each on 8 vCPUs (AMD EPYC).", "HSE06 relaxation, with a search for lower states, in our DFT code, 4 runs (80 atoms): 130 to 1,492 s each on 8 vCPUs (AMD EPYC, Intel Xeon).", "HSE06 band edges of the host in our DFT code (80 atoms): 66 s on 16 vCPUs (AMD EPYC).", "HSE06 relaxation of the host's own cell in our DFT code (80 atoms): 94 s on 8 vCPUs (AMD EPYC).", "HSE06 band edges of the host in our DFT code (80 atoms): 434 s on 8 vCPUs (Intel Xeon).", "DD-RSH-CAM single point, with a search for lower states, in our DFT code, 2 runs (80 atoms): 325 to 382 s each on 8 vCPUs (AMD EPYC, Intel Xeon).", "DD-RSH-CAM relaxation, with a search for lower states, in our DFT code, 4 runs (80 atoms): 237 to 3,414 s each on 8 vCPUs (AMD EPYC, Intel Xeon).", "DD-RSH-CAM band edges of the host in our DFT code (80 atoms): 80 s on 16 vCPUs (AMD EPYC).", "DD-RSH-CAM relaxation of the host's own cell in our DFT code (80 atoms): 570 s on 8 vCPUs (Intel Xeon).", "DD-RSH-CAM band edges of the host in our DFT code (80 atoms): 540 s on 8 vCPUs (Intel Xeon).", "HSE06 single point of a reference in our DFT code, 2 runs (2 atoms): 30 to 32 s each on 8 vCPUs (AMD EPYC).", "r²SCAN single point, with a search for lower states, in our DFT code, 4 runs (80 atoms): 51 to 255 s each on 8 vCPUs (Intel Xeon).", "r²SCAN single point of a reference in our DFT code, 2 runs (2 atoms): 5 to 11 s each on 8 vCPUs (AMD EPYC, Intel Xeon).", "G₀W₀ of the host in our DFT code (80 atoms): 156 s on 16 vCPUs (Intel Xeon).", "G₀W₀ of a doped supercell in our DFT code, 2 runs (80 atoms): 57 to 59 s each on 16 vCPUs (AMD EPYC)."]}